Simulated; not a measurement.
{"formula": "KIF4", "space_group": "I4/mcm", "property": "Bader charges", "method": {"name": "r²SCAN, with Bader's analysis of the density", "program": "our DFT code", "known_error": "In our tests on over 100 crystals, our DFT code's and VASP's mean charges of an element differed by 0.01 e in the median, and by about 0.3 e at most, in perchlorates, where our DFT code's match a calculation with all the electrons."}, "notes": ["A Bader charge is not an oxidation state: in a salt it's usually smaller, and in an alloy it also counts how the atoms share the space.", "Our own script averages the atoms' charges, and gives any maximum of the density on a bond between two like atoms of a non-metal or metalloid to those atoms.", "The values leave out spin–orbit coupling.", "The remaining notes are on the crystal's structure and ground state.", "The gap of a halide in r²SCAN is typically 25 to 35% too narrow, by our tests."], "values": {"mean_charges_e": {"K": 0.92, "I": 1.91, "F": -0.71}, "mean_basin_volumes_Å3": {"K": 19.5, "I": 23.6, "F": 16.9}}, "structure": {"cell": {"a": 6.338, "c": 11.369}, "sites": [["K", "4a", 0, 0, 0.25], ["I", "4d", 0, 0.5, 0], ["F", "16l", 0.1593, 0.6593, 0.1284]], "relaxed_in": "r²SCAN", "starting_structure": "a calculated one, made by putting other elements into a structure from the Materials Project or the Crystallography Open Database and relaxing it with the learned potential PET-OMat"}, "ground_state": {"method": "r²SCAN", "program": "our DFT code", "energy_above_hull_meV_per_atom": 0, "magnetic_order": "none"}, "notes_on_the_results": {"notes": ["The basins leave out 3% of the cell, where the density is under 0.001 electrons per bohr³."]}, "run_times": {"this_property": ["Our DFT code, r²SCAN single point with Bader charges (12 atoms, 200 k-points): 21 s on 4 vCPUs (Intel Xeon)."]}}